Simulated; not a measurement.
{"formula": "BaHf2O5", "space_group": "C2/m", "property": "point defect", "of": {"defect": "interstitial Ba"}, "method": {"name": "HSE06 supercell at one k-point, with the atoms held where r²SCAN left them after a search in PBEsol, and corrected for its size", "program": "VASP 6.6.1, with our DFT code for the band gap and the permittivities, and pydefect 0.10.1 for the correction"}, "notes": ["Charges from +2 to 0 were calculated, in a supercell of 72 atoms whose images lie 9.8 Å apart. There, at one mean-value k-point, away from Γ, VASP relaxed seven defect structures with PBEsol, and then, with r²SCAN, the best at each charge that the defect held. A relaxation stops, often at its first step in the second functional, once it is predicted to gain under 4 meV more in the first or 8 meV in the second, and that gain is counted. One that runs out of steps may have up to 50 meV left. The size correction (after Kumagai and Oba) uses a static permittivity of 19 to 35 by axis.", "VASP then ran HSE06 on three of the defect's structures and on the perfect cell, with the atoms held. Those are the states that were stable in r²SCAN or might become so, and the hybrid hasn't tested any other charge. The valence-band top is the perfect cell's highest level, moved by r²SCAN's step from its k-point to the true top, and the gap of 5.1 eV is HSE06's by our DFT code. These values leave out spin–orbit coupling, which hardly changes the ground state's gap.", "Only its likeliest places were calculated, so a lower one may have been missed. Only the nearest neighbours are listed, so longer bonds may be left out.", "The remaining notes are on the crystal's structure and ground state.", "The gap in r²SCAN is typically 20 to 30% too narrow, by our tests."], "caution": "Some of these results are doubtful; see the notes after them.", "values": {"host_band_gap_eV": 5.11, "stable_charges": null, "transition_levels": [{"charges": "+2/+1", "above_valence_band_eV": null, "below_conduction_band_eV": null}, {"charges": "+1/0", "above_valence_band_eV": null, "below_conduction_band_eV": null}]}, "structure": {"cell": {"a": 18.239, "b": 4.098, "c": 9.808, "beta": 102.3}, "sites": [["Ba", "2a", 0, 0, 0], ["Ba", "4i", 0.1484, 0, 0.4995], ["Hf", "4i", 0.2919, 0, 0.1292], ["Hf", "4i", 0.3421, 0, 0.8177], ["Hf", "4i", 0.462, 0, 0.2918], ["O", "2d", 0, 0.5, 0.5], ["O", "4i", 0.0379, 0, 0.7226], ["O", "4i", 0.1765, 0, 0.1612], ["O", "4i", 0.2371, 0, 0.8993], ["O", "4i", 0.297, 0, 0.6213], ["O", "4i", 0.3501, 0, 0.3193], ["O", "4i", 0.3872, 0, 0.0605], ["O", "4i", 0.4489, 0, 0.8077]], "relaxed_in": "r²SCAN", "starting_structure": "a guess, made by putting other elements into another crystal's structure, and relaxing or resizing it with learned potentials"}, "ground_state": {"method": "r²SCAN", "program": "our DFT code", "energy_above_hull_meV_per_atom": 93, "magnetic_order": "none"}, "notes_on_the_results": {"notes": ["As the Fermi level rises through the gap, the defect's charge seems to go from +2 to +1, then 0. (+2/+1) isn't settled: at a charge of +1, the study in r²SCAN, with self-interaction taken out, traps its electron, and the hybrid binds it less than that study does, and by under 0.6 eV if at all, on a structure from that study. (+1/0) isn't settled: at a charge of +1, the study in r²SCAN, with self-interaction taken out, traps its electron, and the hybrid binds it less than that study does, and by under 0.6 eV if at all, on a structure from that study. It isn't known whether the defect can turn negative.", "Counting from the valence-band top, the study from r²SCAN's energies, in the same gap, has (+2/+1) at 4.44 eV; (+1/0) not settled. That study's energy at a charge of +1 isn't plain r²SCAN's, whose self-interaction tends to spread a carrier. The trapped electron's energy is taken from its orbital, as calculated in the same structure without that carrier. Not all of that study's levels are settled.", "At a charge of +2, it has 4 O at 2.36 to 2.62 Å, and one Ba atom has moved 1.2 Å away from it.", "With self-interaction taken out, the study in r²SCAN traps an electron 0.67 eV from the conduction-band bottom, at a charge of +1. Methods can differ by half an eV or more on such a carrier, even on one structure.", "At a charge of 0 at least one starting structure didn't settle, or rearranged the whole cell, and is left out.", "These further numbers aren't settled. A state at a charge of +1 isn't counted, since a carrier is bound less than in r²SCAN with its self-interaction taken out. If it is counted, then by HSE06's own states, at +2 and +1, (+2/+1) lies 0.30 eV below the conduction-band bottom. At a charge of +1 another structure lies 0.11 eV lower, but there a carrier has a wide orbital, which in so small a cell gains too much by exchange with itself.", "HSE06 often makes so wide a gap too narrow, by a few tenths of an eV or, in the widest, by over 2 eV, so levels may lie further from one edge or both than is given, and one just inside the true gap may be missed."], "on_the_method": {"known_error": "This sort of defect wasn't checked systematically, but donors' levels deeper than 0.1 eV were 0.3 eV from measured ones on average, and anion vacancies' 0.5 eV."}}, "run_times": {"this_property": ["Our DFT code, r²SCAN single point (24 atoms, 24 k-points): 13 s on 4 vCPUs (AMD EPYC).", "Our DFT code, HSE06 single point with band energies (24 atoms, 25 k-points, bands at 2 k-points): 3.7 min on 16 vCPUs (Intel Xeon).", "Our DFT code, r²SCAN single point with band energies (24 atoms, 60 k-points, bands at 4 k-points): 11 s on 16 vCPUs (AMD EPYC).", "Our DFT code, r²SCAN DFPT Γ-point phonons, permittivity and Born charges with their ground state (24 atoms, 24 k-points, further k-points of its own for the field's response): 95 s on 16 vCPUs (AMD EPYC).", "pydefect, finite-size charge corrections, 17 runs: 2 to 6 s each on 4 vCPUs (AMD EPYC), summing to 49 s.", "Its runs, timed or not, include those on the perfect crystal, and the semilocal search for the defect's structures."]}}